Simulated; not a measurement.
{"formula": "HgCd7Te8", "space_group": "F-43m", "property": "point defect", "of": {"defect": "Li on Hg's site"}, "method": {"name": "DD-RSH-CAM supercell at one k-point, with the atoms relaxed from where r²SCAN+rVV10 left them after a search in PBEsol, and corrected for its size, with r²SCAN+rVV10's changes of energy in a larger supercell of 128 atoms", "program": "VASP 6.6.1, with our DFT code for the band gap and the permittivities, and pydefect 0.10.1 for the correction", "known_error": "Four deep acceptors' levels were 0.4 to 1.2 eV deeper than measured; those tests had no larger supercell and no relaxation in the hybrid."}, "notes": ["Charges from +1 to −1 were calculated, in a supercell of 64 atoms whose images lie 13.0 Å apart. There, at one mean-value k-point, away from Γ, VASP relaxed ten defect structures with PBEsol, and then, with r²SCAN+rVV10, the best at each charge that the defect held. A relaxation stops, often at its first step in the second functional, once it is predicted to gain under 4 meV more in the first or 8 meV in the second, and that gain is counted. One that runs out of steps may have up to 50 meV left. The size correction (after Kumagai and Oba) uses a static permittivity of 11.7.", "Only the nearest neighbours are listed, so longer bonds may be left out.", "A shallow level's depth isn't the hybrid's own, since the model takes its mass and permittivity from the study in r²SCAN.", "The remaining notes are on the crystal's structure and ground state.", "Without spin–orbit coupling, a narrow gap in r²SCAN+rVV10 of a compound of Sb, Te, Hg or Tl can be too wide as well as too narrow.", "With spin–orbit coupling a gap in r²SCAN+rVV10 is usually too narrow, so it needn't be nearer the real one than the gap without."], "caution": "Some of these results are doubtful; see the notes after them.", "values": {"host_band_gap_eV": 1.64, "stable_charges": [0, -1], "transition_levels": [{"charges": "0/-1", "above_valence_band_eV": 0.06, "below_conduction_band_eV": 1.59, "kind": "shallow acceptor"}]}, "structure": {"cell": {"a": 13.037}, "sites": [["Hg", "4a", 0, 0, 0], ["Cd", "4b", 0.5, 0.5, 0.5], ["Cd", "24g", 0.0003, 0.25, 0.25], ["Te", "16e", 0.375, 0.375, 0.375], ["Te", "16e", 0.8747, 0.8747, 0.8747]], "relaxed_in": "r²SCAN+rVV10", "starting_structure": "an ordered model of a disordered alloy, made by putting other elements into a structure from the Materials Project or the Crystallography Open Database and relaxing it with the learned potential PET-OMat"}, "ground_state": {"method": "r²SCAN+rVV10", "program": "our DFT code", "energy_above_hull_meV_per_atom": 2, "magnetic_order": "none"}, "notes_on_the_results": {"notes": ["VASP then relaxed the perfect cell and three of the defect's structures in DD-RSH-CAM, on the same lattice but without dispersion forces. The perfect cell's atoms moved by up to 0.02 Å, which gained 0.01 eV, and the defect's structures were given the same moves beforehand. The valence-band top is the perfect cell's highest level, moved by r²SCAN's step from its k-point to the true top, and the gap of 1.6 eV is DD-RSH-CAM's by our DFT code. These values leave out spin–orbit coupling, which narrows the ground state's gap by 0.25 eV. DD-RSH-CAM's share of exact exchange falls from 100% at short range to 12% at long range, which is the inverse of the crystal's electronic permittivity, and is half way between at 0.4 Å.", "With r²SCAN+rVV10, VASP also relaxed the states that are stable or nearly so in a larger supercell, of 128 atoms whose images lie 18.4 Å apart, and corrected them likewise. That changed their energies by 0.00 eV at −1. DD-RSH-CAM wasn't run in that cell, and its energies at those charges are given the same changes.", "As the Fermi level rises through the gap, the defect's charge goes from 0 to −1. (0/−1) is shallow: no deeper state of its hole was found, and a hydrogen-like model with a calculated band mass of 0.56 free-electron masses binds it by roughly 0.055 eV. No positive state was found to be stable in the gap (though +1 misses by only 0.02 eV).", "Counting from the valence-band top, the study from r²SCAN+rVV10's energies, in HSE06's gap of 1.3 eV, has (0/−1) shallow, about 0.055 eV from the valence-band top by a hydrogen-like model.", "At a charge of −1, it has 4 Te at 2.71 Å, where Hg had 4 Te at 2.82 Å.", "At a charge of +1 it can rearrange, but the best such structure that was found misses being stable by 0.02 eV where it comes nearest: it has 4 Te at 2.60 to 2.77 Å, where Hg had 4 Te at 2.82 Å, and lies 0.7 Å off the site, and 2 Te atoms have moved 0.9 to 1.0 Å off their sites, and two Te have formed a bond of 2.75 Å.", "In DD-RSH-CAM some of the charge is in a band at a charge of 0, so that state is left out.", "The defect's own relaxation in DD-RSH-CAM gained 0.03 eV at +1 and 0.01 eV at −1.", "These further numbers aren't settled. A state at a charge of 0 isn't counted, since some of the charge is in a band. If it is counted, then by DD-RSH-CAM's own states, at +1, 0 and −1, (0/−1) lies 0.19 eV above the valence-band top. The energy of so spread a hole depends on the cell. At its one k-point, the perfect crystal's highest filled level lies 0.11 eV below the valence-band top, and the hole gains up to 0.17 eV by exchange with itself.", "The remaining notes are on the crystal's structure and ground state.", "The ground state's band edges weren't searched for again with spin–orbit coupling, so its gap with that may be too wide."]}, "run_times": {"this_property": ["Our DFT code, r²SCAN DFPT permittivity and Born charges with their ground state (16 atoms, 4×4×4 k-mesh, further k-points of its own for the field's response): 86 s on 16 vCPUs (AMD EPYC).", "Our DFT code, RPA@r²SCAN dielectric matrix at one q-point with its ground state (16 atoms, 1 k-point, 2,311 empty bands, 100 eV screening cutoff): 75 s on 16 vCPUs (AMD EPYC).", "Our DFT code, DD-RSH-CAM single point (16 atoms, 3×3×3 k-mesh): 1.8 min on 16 vCPUs (AMD EPYC).", "Our DFT code, DD-RSH-CAM's screened stand-in single point with band energies (16 atoms, 3×3×3 k-mesh, bands at 1 k-point): 2.5 min on 16 vCPUs (AMD EPYC).", "Our DFT code, r²SCAN single point, 2 runs (16 atoms): 5 s (16 k-points) and 16 s (4×4×4 k-mesh) on 4 vCPUs (AMD EPYC).", "Our DFT code, r²SCAN single point with band energies (16 atoms, 4×4×4 k-mesh, bands at 20 k-points): 15 s on 16 vCPUs (AMD EPYC).", "Our DFT code, r²SCAN single point with band energies, 2 runs (16 atoms, 4×4×4 k-mesh): 23 s (bands at 2 k-points) and 26 s (bands at 4 k-points) on 4 vCPUs (AMD EPYC).", "Our DFT code, HSE06 single point with band energies (16 atoms, 3×3×3 k-mesh, bands at 1 k-point): 93 s on 16 vCPUs (AMD EPYC).", "Our DFT code, r²SCAN DFPT Γ-point phonons, permittivity and Born charges with their ground state (16 atoms, 4×4×4 k-mesh, further k-points of its own for the field's response): 3.0 min on 16 vCPUs (AMD EPYC).", "pydefect, finite-size charge corrections, 12 runs: 2 to 4 s each on 4 vCPUs, summing to 32 s.", "Its runs, timed or not, include those on the perfect crystal, and the semilocal search for the defect's structures."]}}